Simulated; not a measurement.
{"formula": "Li2TaNbO6", "space_group": "R3", "property": "spontaneous polarisation and its reversal", "method": {"name": "r²SCAN, by the Berry phase along a path from a relaxed non-polar structure, at 0 K", "program": "The DFT code, with our own scripts for that structure, the path, the branch and the barrier", "known_error": "In our tests on 22 ferroelectric phases, the polarisation at 0 K was typically 28% from the one measured at finite temperature and usually too high, by half or more in all five with barriers under 5 meV per atom. At worst it was 6.6 times the measured one in SrBi₂Ta₂O₉ and 3.5 times in Sn₂P₂S₆, or 1.9 and 2.3 times other published values, which we took up only after seeing those misses. No measurement tests the barrier or the field."}, "notes": ["The polarisation is the change from the reference, a non-polar structure halfway to the reversed crystal, on the one branch that the Berry phase follows over 6 points of a path from there to the crystal, which are interpolated and not relaxed. It is the charge that this route carries, and one that moves other atoms, or turns whole molecules, can give another size or the opposite sign.", "The reference was relaxed with its symmetry held, and is given with its own axes, origin and order of sites.", "The shifts of the crystal's sites run from the reference to the crystal, and are measured from the mean of the O atoms.", "The reference is the top of the path. Another route could be easier.", "The ideal field comes from the path's steepest slope of the energy against the polarisation, with the whole crystal turning over at once. Real crystals switch at far lower fields, by moving the walls between domains, if they don't break down first.", "Of five far references that were found, DFT was given only the two that a learned potential, PET-OMat, chose after relaxing each itself. No value here is the potential's.", "The values leave out spin–orbit coupling.", "The remaining notes are on the crystal's structure and ground state.", "In a wide-gap oxide of Ti, V, Nb, Ta, Mo or W, the gap in r²SCAN is typically 0 to 15% below the measured edge of absorption, by our tests."], "caution": "Some of these results are doubtful; see the notes after them.", "structure": {"cell": {"a": 5.136, "c": 13.84}, "sites": [["Li", "3a", 0, 0, 0], ["Li", "3a", 0, 0, 0.4965], ["Ta", "3a", 0, 0, 0.7152], ["Nb", "3a", 0, 0, 0.2159], ["O", "9b", 0.0456, 0.3437, 0.7814], ["O", "9b", 0.0466, 0.7029, 0.2817]], "relaxed_in": "r²SCAN", "starting_structure": "an ordered model of a disordered alloy, made by putting other elements into a structure from the Materials Project or the Crystallography Open Database and relaxing it with the learned potential PET-OMat"}, "values": {"spontaneous_polarisation_μC_per_cm2": 72.3, "switching_barrier_upper_bound_meV_per_atom": 20.7, "polar_well_depth_upper_bound_meV_per_atom": 20.7, "ideal_switching_field_upper_bound_MV_per_cm": 10.0, "its_components_along_the_axes_μC_per_cm2": {"c": 72.3}, "quanta_between_branches_μC_per_cm2": {"c": 210}, "shifts_along_the_polarisation_Å": {"Li1": 1.11, "Li2": 0.28, "Ta": 0.24, "Nb": 0.24, "O1": -0.03, "O2": 0.03}, "reference_band_gap_eV": 3.3, "reference_energy_above_the_crystal_meV_per_atom": 20.7, "reference_structure": {"space_group": "R-3", "cell": {"a": 5.165, "c": 13.743}, "sites": [["Li", "6c", 0, 0, 0.2216], ["Ta", "3a", 0, 0, 0], ["Nb", "3b", 0, 0, 0.5], ["O", "18f", 0.0056, 0.3805, 0.7523]]}}, "ground_state": {"method": "r²SCAN", "program": "dft", "energy_above_hull_meV_per_atom": 2, "magnetic_order": "none"}, "notes_on_the_results": {"notes": ["The path has a gap at every point that was calculated.", "Another reference, in space group R32, lies 433 meV per atom above the crystal. Its unrelaxed path's barrier is 433 meV per atom. By that route the polarisation would be 138 μC/cm² along −c, since other atoms end in other places, and so more or less charge is carried across the crystal.", "The search went on to far references, which take a large shear, or a shift of over 1.2 Å for some atom or 0.56 Å as a root mean square. Their paths' values are printed only for comparison, since a real crystal may well not switch by so long a route.", "A far one, in space group R-3m, lies 154 meV per atom above the crystal. Its unrelaxed path's barrier is 154 meV per atom, and it carries 72.3 μC/cm².", "A far one, in space group I4/mmm, lies 132 meV per atom above the crystal. Its unrelaxed path's barrier is 1738 meV per atom, and it carries 37.2 μC/cm²."]}, "run_times": {"this_property": ["r²SCAN relaxation, 5 runs (10 atoms): from 6 s (4×4×4 k-mesh, 2 steps) to 9 s (108 k-points, 9 steps) on 4 vCPUs (AMD EPYC), summing to 39 s.", "r²SCAN relaxation, 3 runs (10 atoms): from 5 s (300 k-points, 2 steps) to 8 s (4×4×4 k-mesh, 6 steps) on 16 vCPUs (AMD EPYC), summing to 21 s.", "r²SCAN single point, 3 runs (10 atoms): from 7 s to 7 s (both of those: 7×7×7 k-mesh) on 4 vCPUs (AMD EPYC), summing to 21 s.", "r²SCAN single point with band energies, 9 runs (10 atoms): from 5 s (4×4×4 k-mesh, bands at 3 k-points) to 13 s (4×4×4 k-mesh, bands at 148 k-points) on 4 vCPUs (AMD EPYC), summing to 68 s.", "r²SCAN single point with Berry-phase polarisation, 23 runs (10 atoms): from 9 s (5×5×5 k-mesh) to 30 s (7×7×7 k-mesh) on 4 vCPUs (AMD EPYC), summing to 7.6 min.", "r²SCAN single point with Berry-phase polarisation, 18 runs (10 atoms, 7×7×7 k-mesh): 12 to 20 s each on 16 vCPUs (AMD EPYC), summing to 5.3 min.", "The learned potential PET-OMat, screening of polarisation-switching paths (10 atoms, 5 paths): 24 s on 4 vCPUs (AMD EPYC).", "Together these used 2.2 vCPU-hours."]}}